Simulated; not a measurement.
{"formula": "La3CuSnSe7", "space_group": "P6_3", "property": "point defect", "of": {"defect": "La on Sn's site"}, "method": {"name": "DD-RSH-CAM supercell at one k-point, with the atoms held where r²SCAN+rVV10 left them after a search in PBEsol, and corrected for its size", "program": "VASP 6.6.1, with our DFT code for the band gap and the permittivities, and pydefect 0.10.1 for the correction"}, "notes": ["Charges from +1 to −1 were calculated, in a supercell of 48 atoms whose images lie 10.7 Å apart. There, at one mean-value k-point, away from Γ, VASP relaxed eight defect structures with PBEsol, and then, with r²SCAN+rVV10, the best at each charge that the defect held. A relaxation stops, often at its first step in the second functional, once it is predicted to gain under 4 meV more in the first or 8 meV in the second, and that gain is counted. One that runs out of steps may have up to 50 meV left. The size correction (after Kumagai and Oba) uses a static permittivity of 15.6 to 19.4 by axis.", "The remaining notes are on the crystal's structure and ground state.", "r²SCAN+rVV10 puts Cu's and Ag's filled d levels too high, so such a compound's gap is typically 0.6 to 1.1 eV too narrow, and can close."], "caution": "Some of these results are doubtful; see the notes after them.", "structure": {"cell": {"a": 10.719, "c": 6.313}, "sites": [["La", "6c", 0.1372, 0.3561, 0], ["Cu", "2a", 0, 0, 0.4624], ["Sn", "2b", "1/3", "2/3", 0.5805], ["Se", "2b", "1/3", "2/3", 0.1865], ["Se", "6c", 0.0858, 0.5702, 0.7452], ["Se", "6c", 0.099, 0.2532, 0.475]], "relaxed_in": "r²SCAN+rVV10", "starting_structure": "a calculated one from the Materials Project"}, "values": {"stable_charges": null, "transition_levels": null}, "ground_state": {"method": "r²SCAN+rVV10", "program": "our DFT code", "energy_above_hull_meV_per_atom": 0, "magnetic_order": "none"}, "notes_on_the_results": {"notes": ["VASP then ran DD-RSH-CAM on two of the defect's structures and on the perfect cell, with the atoms held. Those are the states that were stable in r²SCAN or might become so, with any other spin that lay lowest in PBEsol but that neither of the two could hold, and the hybrid hasn't tested any other charge. The valence-band top is the perfect cell's highest level, moved by r²SCAN's step from its k-point to the true top, and the gap of 2.4 eV is DD-RSH-CAM's by our DFT code. These values leave out spin–orbit coupling, which narrows the ground state's gap by 0.08 eV. DD-RSH-CAM's share of exact exchange falls from 100% at short range to 12% at long range, which is the inverse of the crystal's electronic permittivity, and is half way between at 0.4 Å. In our tests DD-RSH-CAM gives Cu₂O its measured gap, but makes those of CuCl, CuBr and CuI 0.5 to 0.8 eV too wide.", "Its levels in DD-RSH-CAM aren't settled, since at a charge of 0 a carrier has a wide orbital, which in so small a cell gains up to 0.2 eV too much by exchange with itself.", "Counting from the valence-band top, the study from r²SCAN+rVV10's energies, in HSE06's gap of 2.2 eV, has (0/−1) shallow, about 0.046 eV from the valence-band top by a hydrogen-like model.", "These further numbers aren't settled. By DD-RSH-CAM's own states, at 0 and −1, (0/−1) lies 0.30 eV above the valence-band top. The energy of so spread a hole depends on the cell. At its one k-point, the perfect crystal's highest filled level lies 0.13 eV below the valence-band top, and the hole gains up to 0.21 eV by exchange with itself."], "on_the_method": {"known_error": "This sort of defect wasn't checked systematically, but donors' levels deeper than 0.1 eV were 0.4 eV from measured ones on average, and anion vacancies' 0.2 eV."}}, "run_times": {"this_property": ["Our DFT code, r²SCAN DFPT permittivity and Born charges with their ground state (24 atoms, 45 k-points, further k-points of its own for the field's response): 12 min on 4 vCPUs (Intel Xeon Platinum 8259CL).", "Our DFT code, RPA@r²SCAN dielectric matrix at one q-point with its ground state (24 atoms, 2 k-points, 2,621 empty bands, 100 eV screening cutoff): 3.3 min on 16 vCPUs (AMD EPYC).", "Our DFT code, DD-RSH-CAM single point (24 atoms, 36 k-points): 6.0 min on 32 vCPUs (AMD EPYC).", "Our DFT code, DD-RSH-CAM's screened stand-in single point with band energies (24 atoms, 36 k-points, bands at 3 k-points): 8.0 min on 32 vCPUs (AMD EPYC).", "Our DFT code, r²SCAN single point, 2 runs (24 atoms): 25 s (36 k-points) and 38 s (96 k-points) on 4 vCPUs (Intel Xeon 6975P-C).", "Our DFT code, r²SCAN single point with band energies, 3 runs (24 atoms): from 46 s (45 k-points, bands at 4 k-points) to 82 s (36 k-points, bands at 38 k-points) on 4 vCPUs (AMD EPYC), summing to 3.1 min.", "Our DFT code, HSE06 single point with band energies (24 atoms, 36 k-points, bands at 3 k-points): 8.8 min on 32 vCPUs (AMD EPYC).", "Our DFT code, r²SCAN DFPT Γ-point phonons, permittivity and Born charges with their ground state (24 atoms, 45 k-points, further k-points of its own for the field's response): 54 min on 4 vCPUs (AMD EPYC 7R43).", "pydefect, finite-size charge corrections, 11 runs: 2 to 3 s each on 4 vCPUs (AMD EPYC), summing to 32 s.", "Its runs, timed or not, include those on the perfect crystal, and the semilocal search for the defect's structures."]}}